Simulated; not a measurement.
{"formula": "La4Sn2As", "space_group": "I-42d", "property": "electric field gradients and quadrupole couplings", "method": {"name": "r²SCAN", "program": "dft", "known_error": "In our tests on 74 crystals, none a known magnet or with a U, 83 quadrupole couplings lay typically 10% from the measured ones, but small ones can be far off, and in four salts with nearly degenerate d orbitals Fe's Mössbauer splittings were mostly 1.6 to 3 times too large."}, "notes": ["The gradients are for atoms at rest. Vzz is the tensor's principal value of largest size. A coupling is the size of eQVzz/h, for the isotope's tabulated quadrupole moment Q (Stone, IAEA, INDC(NDS)-0833, 2021).", "Spin–orbit coupling is left out, which can move the gradients at and beside Sn. In our tests it moved some heavy elements' by next to nothing, and Bi's in Bi₂Se₃ by over half.", "The gradients are those of the magnetic state, whose order, uneven filling of the orbitals or slight distortion can give a site a gradient or an asymmetry that the structure's symmetry forbids. Where it makes a site's atoms differ, the largest is given. An NQR line leaves out the hyperfine field of that order, which would split it."], "caution": "Some of these results are doubtful; see the notes after them.", "structure": {"cell": {"a": 9.613, "c": 9.744}, "sites": [["La", "16e", 0.0695, 0.1906, 0.3021], ["Sn", "8d", 0.3795, 0.25, 0.125], ["As", "4a", 0, 0, 0]], "relaxed_in": "r²SCAN", "starting_structure": "a guess, made by putting other elements into a structure that a learned potential had relaxed, and scaling its cell"}, "values": {"sites": {"La": {"Vzz_1e21_V_per_m2": 7.49, "asymmetry": 0.6, "isotope": "139La", "quadrupole_coupling_size_MHz": 37.3, "highest_NQR_line_MHz": 7.69}, "Sn": {"Vzz_1e21_V_per_m2": 4.38, "asymmetry": 0.83}, "As": {"Vzz_1e21_V_per_m2": 7.86, "asymmetry": 0.0, "Vzz_axis": "along c", "isotope": "75As", "quadrupole_coupling_size_MHz": 59.1, "highest_NQR_line_MHz": 29.5}}}, "ground_state": {"method": "r²SCAN", "program": "dft", "energy_above_hull_meV_per_atom": 44, "magnetic_order": "ferromagnetic", "kind_of_order_is_decided_in_this_method": false}, "notes_on_the_results": {"notes": ["By Löwdin's projections, As's p orbital along the axis of Vzz holds 1.28 electrons, and the two across it 1.31 each on average. These counts move charge from anions to cations, so they compare only between sites with like neighbours, and to about 0.03 electron. In our tests an imbalance of under 0.2 electron followed the gradient poorly.", "At La and Sn, a coarser mesh of k-points may change the gradient by up to a quarter, or by 0.04 × 10²¹ V/m² where it is small.", "Where the asymmetry is near 1, Vzz's sign and axis say little.", "The remaining notes are on the crystal's structure and ground state.", "The magnetic order is undecided, since the lowest states are too close to rank with confidence. DFT often gives a metal weak moments that the real one lacks, so this one's may not be real."]}, "run_times": {"this_property": ["r²SCAN single point with electric field gradients, 2 runs (14 atoms, spin-polarised): 55 s (192 k-points) and 80 s (8×8×8 k-mesh) on 16 vCPUs (AMD EPYC).", "r²SCAN single point (14 atoms, 192 k-points, spin-polarised): 62 s on 16 vCPUs (AMD EPYC).", "Together these used 53 vCPU-minutes."]}}